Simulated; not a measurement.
{"formula": "Li7NpSe6", "space_group": "R3", "property": "band gap", "method": {"name": "HSE06, without phonons or spin–orbit coupling", "program": "dft", "known_error": "We have no test on such magnets, and in our tests on four magnetic dioxides of actinides HSE06 missed the measured gap by 0.3 eV on average."}, "notes": ["Whether the gap is direct is judged in the zone of the magnetic cell, which is twice as large as the crystal's primitive cell and folds its bands.", "HSE06 with spin–orbit coupling isn't set up here for magnets.", "Spin–orbit coupling, which is left out, splits a partly filled f shell, and may change this gap markedly.", "The remaining notes are on the crystal's structure and ground state.", "A partly filled 5f shell has several states in r²SCAN, and a calculation can end in one that is up to 0.1 eV per atom above the lowest, with another gap and another ranking of the magnetic orders.", "The ground state's moments on neptunium are the spins alone, without the orbital moments that spin–orbit coupling brings. The real moments on neptunium, and their order, may be quite different, or they may vanish.", "r²SCAN puts the filled 5f levels of neptunium too high and the empty ones too low, so the real gap may be much wider than r²SCAN's.", "r²SCAN can choose the wrong magnetic order, or give one to a crystal that really has none."], "caution": "The crystal's structure or ground state is in some doubt; see the notes after the results.", "values": {"band_gap_eV": 1.35, "gap_type": "indirect", "least_direct_gap_eV": 1.39, "band_gap_with_spin_orbit_eV": null}, "structure": {"cell": {"a": 7.268, "c": 19.659}, "sites": [["Li", "3a", 0, 0, 0], ["Li", "9b", 0.0029, 0.7054, 0.5525], ["Li", "9b", 0.0082, 0.3643, 0.4568], ["Np", "3a", 0, 0, 0.3378], ["Se", "9b", 0.0301, 0.6753, 0.0863], ["Se", "9b", 0.0369, 0.341, 0.9232]], "relaxed_in": "r²SCAN", "starting_structure": "a guess, made by putting other elements into a known structure and scaling its cell"}, "ground_state": {"method": "r²SCAN", "program": "dft", "energy_above_hull_meV_per_atom": 70, "band_gap_eV": 0.7, "band_gap_with_spin_orbit_eV": 0.43, "magnetic_order": "antiferromagnetic"}, "notes_on_the_results": {"notes": ["The remaining notes are on the crystal's structure and ground state.", "The ground state's band edges weren't searched for again with spin–orbit coupling, so its gap with that may be too wide."]}, "run_times": {"this_property": ["HSE06 single point with band energies (28 atoms, 18 k-points, bands at 10 k-points, spin-polarised): 30 min on 32 vCPUs (Intel Xeon).", "PBEsol+U single point, 2 runs (28 atoms, 4 k-points, spin-polarised): 28 s to 7.7 min each on 4 vCPUs (Intel Xeon).", "PBEsol+U search for the lowest filling of the orbitals (28 atoms, 4 k-points, spin-polarised, light settings): 9.4 min on 4 vCPUs (Intel Xeon).", "HSE06 single point with band energies, with its SCF unconverged, 2 runs (28 atoms, 18 k-points, bands at 10 k-points, spin-polarised): 4.2 to 13 min each on 32 vCPUs (Intel Xeon).", "Together these used 26 vCPU-hours."]}}